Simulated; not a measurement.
{"formula": "C4H4CdN10", "space_group": "Pbcn", "property": "band gap", "method": {"name": "HSE06, without phonons or spin–orbit coupling, but for the values that name the coupling", "program": "dft", "known_error": "In our tests on 150 semiconductors to which it gave 1 to 4 eV, HSE06 missed the measured gap by 0.3 eV on average, and was up to about 1 eV too narrow in ionic ones."}, "structure": {"cell": {"a": 7.619, "b": 11.062, "c": 9.328}, "sites": [["Cd", "4c", 0, 0.138, 0.25], ["C", "8d", 0.1346, 0.0946, 0.5992], ["C", "8d", 0.2125, 0.3927, 0.2852], ["N", "8d", 0.0269, 0.0549, 0.4927], ["N", "8d", 0.1219, 0.4149, 0.407], ["N", "8d", 0.1931, 0.027, 0.7111], ["N", "8d", 0.1903, 0.2092, 0.6018], ["N", "8d", 0.2116, 0.2819, 0.2214], ["H", "8d", 0.126, 0.3459, 0.4808], ["H", "8d", 0.1427, 0.4973, 0.4501]], "relaxed_in": "r²SCAN+rVV10", "starting_structure": "a measured one from the Crystallography Open Database"}, "values": {"band_gap_eV": 1.76, "gap_type": "direct", "valence_top_at": "Γ", "conduction_bottom_at": "Γ", "least_direct_gap_eV": 1.76, "band_gap_with_spin_orbit_eV": 1.76}, "ground_state": {"method": "r²SCAN+rVV10", "program": "dft", "energy_above_hull_meV_per_atom": 155, "band_gap_eV": 1.2, "magnetic_order": "none"}, "notes_on_the_results": {"notes": ["Spin–orbit coupling doesn't change the gap in r²SCAN on this structure, and so is taken not to change HSE06's."]}, "run_times": {"this_property": ["HSE06 single point with band energies (76 atoms, 18 k-points, bands at 6 k-points): 43 s on 32 vCPUs (AMD EPYC).", "r²SCAN single point, 2 runs (76 atoms): 9 s (18 k-points) and 16 s (54 k-points) on 16 vCPUs (AMD EPYC).", "r²SCAN single point with band energies, 2 runs (76 atoms, 18 k-points): 13 s (bands at 4 k-points) and 29 s (bands at 47 k-points) on 16 vCPUs (AMD EPYC).", "r²SCAN+SOC single point with band energies (76 atoms, 18 k-points, with a search for the band edges over many further k-points): 52 s on 16 vCPUs (AMD EPYC).", "Together these used 55 vCPU-minutes.", "Of these, the runs added for a study of the band edges with spin–orbit coupling (methods run: r²SCAN, r²SCAN+SOC) used 32 vCPU-minutes.", "A calculation may also rest on runs that weren't added for it."]}}